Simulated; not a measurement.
{"formula": "LiSrBO3", "space_group": "P2_1/c", "property": "an insulator's band gap by Slater's half-occupation idea, a semilocal stand-in for GW", "method": {"name": "the DFT-1/2 method, starting from the crystal as relaxed in r²SCAN", "program": "VASP 6.6.1; Quantum ESPRESSO 7.5 for the free atoms' tabulated potentials", "run_in": "PBEsol-1/2", "in_general": "Ferreira, Marques and Teles's method (2008) adds to PBEsol the change in an atom's potential on losing half an electron, cut off to give the widest gap. It is self-consistent, without spin–orbit coupling. Against Tran and Blaha's measured gaps (2017), ours average 0.3 eV too wide for 32 semiconductors (at worst 1.0), and too narrow for five wide-gap oxides (0.5), seven wide-gap halides (1.0), and copper(I) oxide and halides (0.9). Quantum ESPRESSO's atomic code gives that change in the potential, and VASP the levels. Our own scripts trim the change, add it to the PAW data, choose the shells and radii, and find the band edges.", "caveats": ["Its base functional and its rule for d shells were kept here partly because the alternatives overshot measured gaps further, and this crystal may have been among those compared."]}, "structure": {"cell": {"a": 6.478, "b": 6.699, "c": 7.682, "beta": 122.64}, "sites": [["Li", "4e", 0.0915, 0.0918, 0.1937], ["Sr", "4e", 0.3347, 0.6238, 0.135], ["B", "4e", 0.2359, 0.135, 0.9256], ["O", "4e", 0.0582, 0.1123, 0.7168], ["O", "4e", 0.2574, 0.5098, 0.5621], ["O", "4e", 0.3851, 0.1997, 0.4924]], "relaxed_in": "r²SCAN", "starting_structure": "a measured one from the Crystallography Open Database"}, "values": {"band_gap_in_PBEsol-1/2_in_eV": 7.49, "excess_of_the_least_direct_gap_over_the_band_gap_in_PBEsol-1/2_in_eV": 0.18}, "notes_on_the_results": {"notes": ["Band gap in PBEsol-1/2, by VASP, on the structure that r²SCAN gave: 7.49 eV, indirect, from the zone-boundary point k = (0.5, 0, 0) to Γ. The least direct gap is 7.66 eV, at a point near k = (0.02, 0, 0.06). Here k is in the reciprocal axes of the conventional cell.", "In plain PBEsol, the valence top's projection on the atoms' orbitals is 98% O p. Half an electron was taken from O 2p.", "The radius was scanned on a coarser k-mesh, where plain PBEsol gives a gap of 4.39 eV. With O 2p's potential cut off at 1.24, 1.45 and 1.70 Å, the gap is 7.00, 7.43 and 7.39 eV, so 1.55 Å was taken, at the peak of a curve through those.", "With the correction, the projection is 99% O p at the valence top, and 70% Sr s and 21% O s at the conduction bottom.", "Band gap in r²SCAN itself, by our DFT code in the ground state: 5.16 eV, indirect, from the zone-boundary point k = (0.5, 0, 0) to Γ."]}, "run_times": {"this_calculation": ["VASP, PBEsol-1/2 ground state and band-edge search, with the coarser runs that choose the correction (24 atoms, 36 k-points): 5.2 min on 16 vCPUs (AMD EPYC)."]}}